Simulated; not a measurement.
{"formula": "NaCdF4", "space_group": "P2_1/c", "property": "refractive index and optical absorption", "method": {"name": "r²SCAN by independent particles, moved to HSE06's gap, without excitons, local fields, phonons or spin–orbit coupling", "program": "dft", "known_error": "We have no test on magnets, and in our tests on 54 other crystals with direct gaps over 1.2 eV, it missed the refractive index measured below the gap by 3% on average."}, "notes": ["The onsets share the error of HSE06's gap. We have no test on such magnets, and in our tests on 44 magnetic insulators of 3d metals HSE06 missed the measured gap by 0.7 eV on average.", "Coordinates of k are in the reciprocal axes of the conventional cell.", "The remaining notes are on the crystal's structure and ground state.", "r²SCAN can choose the wrong magnetic order, or give one to a crystal that really has none."], "caution": "Some of these results are doubtful; see the notes after them.", "values": {"refractive_index_at_long_wavelengths": 2.16, "electronic_permittivity": 4.68, "refractive_index_at_589_nm": 2.11, "refractive_index_at_589_nm_by_polarisation": {"at 11° from c": 1.12, "along b": 2.2, "at 32° from a": 3.01}, "birefringence_at_long_wavelengths": 0.236, "birefringence_at_589_nm": 1.886, "abbe_number": null, "onset_of_direct_absorption_at_1_per_μm_eV": 1.54, "onset_above_band_gap_eV": 0.05, "onset_of_direct_absorption_at_10_per_μm_eV": 1.55, "direct_absorption_at_589_nm_per_μm": 16, "efficiency_of_an_ideal_solar_cell_0.5_μm_thick_by_direct_absorption_percent": 30.3}, "structure": {"cell": {"a": 6.008, "b": 5.02, "c": 6.236, "beta": 110.14}, "sites": [["Na", "2a", 0, 0, 0], ["Cd", "2d", 0.5, 0, 0.5], ["F", "4e", 0.1699, 0.1672, 0.3631], ["F", "4e", 0.3642, 0.7048, 0.6528]], "relaxed_in": "r²SCAN", "starting_structure": "a calculated one from the Alexandria database"}, "ground_state": {"method": "r²SCAN", "program": "dft", "energy_above_hull_meV_per_atom": 61, "magnetic_order": "ferromagnetic"}, "notes_on_the_results": {"notes": ["Every transition is moved up by 0.84 eV, which makes the least direct gap 1.54 eV, as in HSE06. The band gap in HSE06 is 1.49 eV, and without phonons nothing is absorbed between the two.", "The transition across r²SCAN's least direct gap, at a point near k = (0.3, 0.01, −0.27), is weak: its Kane energy 2|p|²/m is 0.18 eV, as a mean over polarisations. No transition at that point up to 3.0 eV higher has a mean Kane energy of 1 eV. But absorption is strong just above that gap, so the transition across the least direct gap doesn't describe the edge.", "Some polarisation reaches 1 per μm at 1.54 eV, and at 1.78 eV all of them do, a spread of 0.25 eV. The first polarisation lies at 6° from c and the last at 33° from a, 84° apart.", "Up to 9 eV, the mean ε₂, smoothed by 0.1 eV, has peaks of 7.4 at 1.7 eV, 5.6 at 2.4 eV and 4.9 at 3.1 eV.", "Light of 589 nm lies above the direct gap, so the index there is the real part of a complex one, which we haven't tested and which can change fast with the wavelength. The mean index doesn't rise from 656 nm to 486, where it is 2.08 and 1.89, so it has no Abbe number.", "The mean indices, the absorption, its onsets and the efficiency are from n and k averaged over the three principal polarisations, whose permittivities are the eigenvalues of the complex tensor. The electronic permittivity is the mean of those eigenvalues in the static limit, and so needn't be the mean index squared. At 589 nm the three polarisations have indices of 1.13, 2.20 and 3.01, and coefficients 4πk/λ of 29, 14 and 5.9 per μm. The onsets that are given for single polarisations are for linear ones, which needn't be these. Where the polarisations differ much, a real film or powder can be far from their mean, depending on its grains' size and orientation. Strong transitions at lower photon energies push at least one polarisation's ε₁ near or below zero there. Local fields and those transitions' lifetimes would move and weaken that resonance, so the values at this wavelength are only rough.", "Sunlight (AM1.5G) offers 29.5 mA/cm² above the band gap of 1.49 eV, of which a film 500 nm thick on a mirror, with no reflection at its front, absorbs 27.8 by direct transitions. With only the radiative loss of a perfect absorber with that gap, a film's efficiency would be 30.3%. That is as uncertain as the absorption near the edge.", "The shift exceeds the gap that it corrects, so the strength of the absorption near the edge is uncertain. Where that absorption is strong, the index is uncertain too, even at long wavelengths. In a magnet one shift for all transitions is crude, and those within an ion's own shell, which colour many such crystals, are missing.", "The remaining notes are on the crystal's structure and ground state.", "Where a spin is spread over several atoms, as here, the gap in r²SCAN was typically about half of HSE06's in our tests."]}, "run_times": {"this_property": ["HSE06 single point with band energies (12 atoms, 36 k-points, bands at 11 k-points, spin-polarised): 44 s on 16 vCPUs (Intel Xeon).", "r²SCAN single point with independent-particle optics (12 atoms, 240 k-points, 120-point k-mesh for the optics, 96 bands, k·p interpolation between the k-points, spin-polarised): 32 s on 16 vCPUs (Intel Xeon).", "r²SCAN single point with independent-particle optics (12 atoms, 240 k-points, 1 k-point for the optics, 17 empty bands, spin-polarised): 31 s on 16 vCPUs (Intel Xeon).", "Together these used 29 vCPU-minutes."]}}